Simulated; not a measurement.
{"material": "amorphous Hf₀.₅Sr₀.₅O₁.₀₉N₀.₂₇ on 4H-SiC", "family": "amorphous insulators on GaN and silicon carbide", "design": {"channel": "4H-SiC", "host": "Sr", "guest": "Hf", "share": 0.5, "nitrogen": 0.2}, "what": "one periodic stack of amorphous Hf₀.₅Sr₀.₅O₁.₀₉N₀.₂₇ and 4H-SiC(0001), with two interfaces", "formula": "Hf21Sr21C120H24N14O54Si120", "method": "Quenched from the melt with the learned potential PET-MAD, and partly relaxed in r²SCAN with the channel's inner planes held. The barriers use this stack's line-up, HSE06 edges for the channel, and dielectric-dependent PBE0 edges for the vibrating glass. The channel is two mirrored halves, whose backs are capped with hydrogen and face each other across a gap.", "check_against_measurements": {"summary": "Barriers for holes were compared with 18 photoemission values from three groups, mostly of simple oxides on GaN. A change of insulator within one group's values was 0.63 eV off, against 1.03 eV for predicting no change, but among the metal oxides alone it was hardly better than predicting no change. Barriers for electrons failed the same check (1.6 eV off, no better than no change), and oxynitrides, the interface's own dipole and the other properties are unchecked.", "properties": {"barrier for holes": {"bar": "missed, with an error in a change of 0.63 eV, where 0.5 was allowed and predicting no change gives 1.03", "least_change_taken_as_resolved": "0.65 eV"}}, "failed": {"barrier for electrons": "an error in a change of 1.63 eV, against a bar of 0.50 and 1.60 for predicting no change"}}, "known_limit": "Against 12 measured cases on GaN and SiC, ten of this method's conduction edges were within about 0.8 eV, as often high as low. MgO's was about 3 eV too low, and that of an oxide of Al and Ti 1.5 eV too high. So a change in the barrier for electrons between insulators was no better than predicting none.", "caveats": ["By our own rule, a cell is partly crystallised if its cations' strongest Bragg peak is over half a perfect crystal's. Glassy ones have 0.15 to 0.4 of it, and some lie between.", "The hybrid's gaps of these glasses can miss those of real films by about 2 eV either way. Silica's is 9.9 eV against a measured 8.9 (Afanas'ev and Stesmans, 2000), and MgO's barriers on GaN are 2.3 eV for holes and 0.1 for electrons, against a measured 1.2 and 2.8 (Supardan and colleagues, 2019)."], "against_photoemission": "This very pair wasn't compared. In the check's Al₂Hf₂O₇ on 4H-SiC, the insulator's conduction edge over the channel's valence edge is 0.24 eV below one group's measured value, and the barrier for holes is 1.01 eV above one group's measured value. In the check's HfO₂ on 4H-SiC, the insulator's conduction edge over the channel's valence edge is 0.23 eV above one group's measured value, and the barrier for holes is 0.57 eV above one group's measured value. Nitrogen moves the valence edge, and this design may miss by another amount.", "quench_ps": 13.8, "partly_crystallised": false, "strongest_bragg_peak_of_the_cations": 0.382, "barriers_ev": {"electrons": -0.681, "holes": 1.705}, "r2scan_gap_at_one_k_point_ev": 0.492, "largest_force_left_ev_angstrom": 0.22, "structure_from_learned_potential": {"lattice_angstrom": [[9.228, 5.328, 0.0], [-9.228, 5.328, 0.0], [0.0, 0.0, 47.769]], "sites_fractional": [["Si", 0.9981, 0.4994, 0.5736], ["Si", 0.1693, 0.8348, 0.5737], ["Si", 0.0079, 0.0024, 0.5733], ["Si", 0.1645, 0.3344, 0.5746], ["Si", 0.3287, 0.6634, 0.5735], ["Si", 0.3368, 0.1705, 0.5737], ["Si", 0.4997, 0.5012, 0.5737], ["Si", 0.666, 0.8293, 0.5737], ["Si", 0.4983, 0.997, 0.5739], ["Si", 0.6684, 0.3382, 0.5754], ["Si", 0.839, 0.6692, 0.5757], ["Si", 0.8301, 0.1631, 0.5757], ["C", 0.1659, 0.6672, 0.5604], ["C", 0.3349, 0.0013, 0.5607], ["C", 0.1695, 0.1698, 0.5602], ["C", 0.3327, 0.5002, 0.5605], ["C", 0.4998, 0.8313, 0.5607], ["C", 0.502, 0.3359, 0.5606], ["C", 0.6692, 0.6661, 0.5613], ["C", 0.8345, 0.998, 0.5619], ["C", 0.6653, 0.1665, 0.562], ["C", 0.8334, 0.5018, 0.5607], ["C", 0.0029, 0.8339, 0.5606], ["C", 0.9962, 0.3305, 0.561], ["Si", 0.1663, 0.6667, 0.521], ["Si", 0.3336, 0.0003, 0.5211], ["Si", 0.1672, 0.1674, 0.5211], ["Si", 0.3331, 0.4998, 0.5211], ["Si", 0.5, 0.8329, 0.5211], ["Si", 0.5005, 0.3339, 0.5212], ["Si", 0.6673, 0.6664, 0.5214], ["Si", 0.8336, 0.9999, 0.5216], ["Si", 0.6666, 0.1671, 0.5218], ["Si", 0.833, 0.5003, 0.5214], ["Si", 0.0004, 0.833, 0.5212], ["Si", 0.9989, 0.3324, 0.5215], ["C", 0.1667, 0.5, 0.5079], ["C", 0.3333, 0.8333, 0.5079], ["C", 0.1667, 1.0, 0.5079], ["C", 0.3333, 0.3333, 0.5079], ["C", 0.5, 0.6667, 0.5079], ["C", 0.5, 0.1667, 0.5079], ["C", 0.6667, 0.5, 0.5079], ["C", 0.8333, 0.8333, 0.5079], ["C", 0.6667, 1.0, 0.5079], ["C", 0.8333, 0.3333, 0.5079], ["C", 0.0, 0.6667, 0.5079], ["C", 0.0, 0.1667, 0.5079], ["Si", 0.1667, 0.5, 0.4683], ["Si", 0.3333, 0.8333, 0.4683], ["Si", 0.1667, 1.0, 0.4683], ["Si", 0.3333, 0.3333, 0.4683], ["Si", 0.5, 0.6667, 0.4683], ["Si", 0.5, 0.1667, 0.4683], ["Si", 0.6667, 0.5, 0.4683], ["Si", 0.8333, 0.8333, 0.4683], ["Si", 0.6667, 1.0, 0.4683], ["Si", 0.8333, 0.3333, 0.4683], ["Si", 0.0, 0.6667, 0.4683], ["Si", 0.0, 0.1667, 0.4683], ["C", 0.1667, 0.6667, 0.4551], ["C", 0.3333, 0.0, 0.4551], ["C", 0.1667, 0.1667, 0.4551], ["C", 0.3333, 0.5, 0.4551], ["C", 0.5, 0.8333, 0.4551], ["C", 0.5, 0.3333, 0.4551], ["C", 0.6667, 0.6667, 0.4551], ["C", 0.8333, 0.0, 0.4551], ["C", 0.6667, 0.1667, 0.4551], ["C", 0.8333, 0.5, 0.4551], ["C", 0.0, 0.8333, 0.4551], ["C", 0.0, 0.3333, 0.4551], ["Si", 0.1667, 0.6667, 0.4155], ["Si", 0.3333, 0.0, 0.4155], ["Si", 0.1667, 0.1667, 0.4155], ["Si", 0.3333, 0.5, 0.4155], ["Si", 0.5, 0.8333, 0.4155], ["Si", 0.5, 0.3333, 0.4155], ["Si", 0.6667, 0.6667, 0.4155], ["Si", 0.8333, 0.0, 0.4155], ["Si", 0.6667, 0.1667, 0.4155], ["Si", 0.8333, 0.5, 0.4155], ["Si", 0.0, 0.8333, 0.4155], ["Si", 0.0, 0.3333, 0.4155], ["C", 1.0, 0.5, 0.4025], ["C", 0.1667, 0.8333, 0.4025], ["C", 0.0, 0.0, 0.4025], ["C", 0.1667, 0.3333, 0.4025], ["C", 0.3333, 0.6667, 0.4025], ["C", 0.3333, 0.1667, 0.4025], ["C", 0.5, 0.5, 0.4025], ["C", 0.6667, 0.8333, 0.4025], ["C", 0.5, 1.0, 0.4025], ["C", 0.6667, 0.3333, 0.4025], ["C", 0.8333, 0.6667, 0.4025], ["C", 0.8333, 0.1667, 0.4025], ["Si", 1.0, 0.5, 0.3628], ["Si", 0.1667, 0.8333, 0.3628], ["Si", 0.0, 0.0, 0.3628], ["Si", 0.1667, 0.3333, 0.3628], ["Si", 0.3333, 0.6667, 0.3628], ["Si", 0.3333, 0.1667, 0.3628], ["Si", 0.5, 0.5, 0.3628], ["Si", 0.6667, 0.8333, 0.3628], ["Si", 0.5, 1.0, 0.3628], ["Si", 0.6667, 0.3333, 0.3628], ["Si", 0.8333, 0.6667, 0.3628], ["Si", 0.8333, 0.1667, 0.3628], ["C", 0.1667, 0.6667, 0.3496], ["C", 0.3333, 0.0, 0.3496], ["C", 0.1667, 0.1667, 0.3496], ["C", 0.3333, 0.5, 0.3496], ["C", 0.5, 0.8333, 0.3496], ["C", 0.5, 0.3333, 0.3496], ["C", 0.6667, 0.6667, 0.3496], ["C", 0.8333, 0.0, 0.3496], ["C", 0.6667, 0.1667, 0.3496], ["C", 0.8333, 0.5, 0.3496], ["C", 0.0, 0.8333, 0.3496], ["C", 0.0, 0.3333, 0.3496], ["H", 0.1667, 0.6667, 0.3272], ["H", 0.3333, 0.0, 0.3272], ["H", 0.1667, 0.1667, 0.3272], ["H", 0.3333, 0.5, 0.3272], ["H", 0.5, 0.8333, 0.3272], ["H", 0.5, 0.3333, 0.3272], ["H", 0.6667, 0.6667, 0.3272], ["H", 0.8333, 0.0, 0.3272], ["H", 0.6667, 0.1667, 0.3272], ["H", 0.8333, 0.5, 0.3272], ["H", 0.0, 0.8333, 0.3272], ["H", 0.0, 0.3333, 0.3272], ["Si", 0.0004, 0.5026, 0.0], ["Si", 0.1645, 0.8347, 0.9982], ["Si", 0.9954, 0.0049, 0.9971], ["Si", 0.1669, 0.3367, 0.9997], ["Si", 0.3308, 0.6732, 0.9989], ["Si", 0.3308, 0.1717, 0.9994], ["Si", 0.4953, 0.5034, 0.0014], ["Si", 0.6667, 0.8401, 0.9989], ["Si", 0.4995, 0.002, 0.0075], ["Si", 0.6617, 0.3334, 0.9992], ["Si", 0.8271, 0.6676, 0.0006], ["Si", 0.8325, 0.1678, 0.0009], ["C", 0.1643, 0.6701, 0.0131], ["C", 0.3317, 0.0034, 0.0126], ["C", 0.1646, 0.1681, 0.0129], ["C", 0.3302, 0.5048, 0.0133], ["C", 0.4995, 0.8354, 0.0139], ["C", 0.4975, 0.3353, 0.0133], ["C", 0.663, 0.6712, 0.0134], ["C", 0.8319, 0.0024, 0.0134], ["C", 0.6663, 0.1701, 0.0139], ["C", 0.8305, 0.5004, 0.0129], ["C", 0.9975, 0.8364, 0.0116], ["C", 0.9991, 0.3349, 0.0132], ["Si", 0.1658, 0.6669, 0.0524], ["Si", 0.3322, 0.0004, 0.0532], ["Si", 0.166, 0.1669, 0.0522], ["Si", 0.3322, 0.5006, 0.0526], ["Si", 0.5001, 0.8327, 0.0535], ["Si", 0.4994, 0.3338, 0.0527], ["Si", 0.6664, 0.6679, 0.0527], ["Si", 0.8339, 0.0002, 0.0525], ["Si", 0.6673, 0.1679, 0.0537], ["Si", 0.833, 0.5003, 0.0525], ["Si", 0.9995, 0.8339, 0.0518], ["Si", 0.0005, 0.3336, 0.0526], ["C", 0.1667, 0.5, 0.0658], ["C", 0.3333, 0.8333, 0.0658], ["C", 0.1667, 1.0, 0.0658], ["C", 0.3333, 0.3333, 0.0658], ["C", 0.5, 0.6667, 0.0658], ["C", 0.5, 0.1667, 0.0658], ["C", 0.6667, 0.5, 0.0658], ["C", 0.8333, 0.8333, 0.0658], ["C", 0.6667, 1.0, 0.0658], ["C", 0.8333, 0.3333, 0.0658], ["C", 0.0, 0.6667, 0.0658], ["C", 0.0, 0.1667, 0.0658], ["Si", 0.1667, 0.5, 0.1054], ["Si", 0.3333, 0.8333, 0.1054], ["Si", 0.1667, 1.0, 0.1054], ["Si", 0.3333, 0.3333, 0.1054], ["Si", 0.5, 0.6667, 0.1054], ["Si", 0.5, 0.1667, 0.1054], ["Si", 0.6667, 0.5, 0.1054], ["Si", 0.8333, 0.8333, 0.1054], ["Si", 0.6667, 1.0, 0.1054], ["Si", 0.8333, 0.3333, 0.1054], ["Si", 0.0, 0.6667, 0.1054], ["Si", 0.0, 0.1667, 0.1054], ["C", 0.1667, 0.6667, 0.1186], ["C", 0.3333, 0.0, 0.1186], ["C", 0.1667, 0.1667, 0.1186], ["C", 0.3333, 0.5, 0.1186], ["C", 0.5, 0.8333, 0.1186], ["C", 0.5, 0.3333, 0.1186], ["C", 0.6667, 0.6667, 0.1186], ["C", 0.8333, 0.0, 0.1186], ["C", 0.6667, 0.1667, 0.1186], ["C", 0.8333, 0.5, 0.1186], ["C", 0.0, 0.8333, 0.1186], ["C", 0.0, 0.3333, 0.1186], ["Si", 0.1667, 0.6667, 0.1581], ["Si", 0.3333, 0.0, 0.1581], ["Si", 0.1667, 0.1667, 0.1581], ["Si", 0.3333, 0.5, 0.1581], ["Si", 0.5, 0.8333, 0.1581], ["Si", 0.5, 0.3333, 0.1581], ["Si", 0.6667, 0.6667, 0.1581], ["Si", 0.8333, 0.0, 0.1581], ["Si", 0.6667, 0.1667, 0.1581], ["Si", 0.8333, 0.5, 0.1581], ["Si", 0.0, 0.8333, 0.1581], ["Si", 0.0, 0.3333, 0.1581], ["C", 1.0, 0.5, 0.1712], ["C", 0.1667, 0.8333, 0.1712], ["C", 0.0, 0.0, 0.1712], ["C", 0.1667, 0.3333, 0.1712], ["C", 0.3333, 0.6667, 0.1712], ["C", 0.3333, 0.1667, 0.1712], ["C", 0.5, 0.5, 0.1712], ["C", 0.6667, 0.8333, 0.1712], ["C", 0.5, 1.0, 0.1712], ["C", 0.6667, 0.3333, 0.1712], ["C", 0.8333, 0.6667, 0.1712], ["C", 0.8333, 0.1667, 0.1712], ["Si", 1.0, 0.5, 0.2108], ["Si", 0.1667, 0.8333, 0.2108], ["Si", 0.0, 0.0, 0.2108], ["Si", 0.1667, 0.3333, 0.2108], ["Si", 0.3333, 0.6667, 0.2108], ["Si", 0.3333, 0.1667, 0.2108], ["Si", 0.5, 0.5, 0.2108], ["Si", 0.6667, 0.8333, 0.2108], ["Si", 0.5, 1.0, 0.2108], ["Si", 0.6667, 0.3333, 0.2108], ["Si", 0.8333, 0.6667, 0.2108], ["Si", 0.8333, 0.1667, 0.2108], ["C", 0.1667, 0.6667, 0.224], ["C", 0.3333, 0.0, 0.224], ["C", 0.1667, 0.1667, 0.224], ["C", 0.3333, 0.5, 0.224], ["C", 0.5, 0.8333, 0.224], ["C", 0.5, 0.3333, 0.224], ["C", 0.6667, 0.6667, 0.224], ["C", 0.8333, 0.0, 0.224], ["C", 0.6667, 0.1667, 0.224], ["C", 0.8333, 0.5, 0.224], ["C", 0.0, 0.8333, 0.224], ["C", 0.0, 0.3333, 0.224], ["H", 0.1667, 0.6667, 0.2464], ["H", 0.3333, 0.0, 0.2464], ["H", 0.1667, 0.1667, 0.2464], ["H", 0.3333, 0.5, 0.2464], ["H", 0.5, 0.8333, 0.2464], ["H", 0.5, 0.3333, 0.2464], ["H", 0.6667, 0.6667, 0.2464], ["H", 0.8333, 0.0, 0.2464], ["H", 0.6667, 0.1667, 0.2464], ["H", 0.8333, 0.5, 0.2464], ["H", 0.0, 0.8333, 0.2464], ["H", 0.0, 0.3333, 0.2464], ["O", 0.3256, 0.668, 0.6078], ["Sr", 0.3561, 0.9895, 0.8174], ["O", 0.653, 0.8168, 0.6092], ["Sr", 0.5975, 0.1651, 0.642], ["O", 0.3515, 0.0605, 0.6641], ["Hf", 0.3237, 0.3358, 0.6288], ["N", 0.5183, 0.5635, 0.8432], ["O", 0.476, 0.287, 0.7207], ["N", 0.6549, 0.3232, 0.9634], ["O", 0.5627, 0.5329, 0.9093], ["O", 0.6334, 0.9636, 0.6586], ["O", 0.404, 0.6819, 0.6661], ["Sr", 0.6211, 0.832, 0.6987], ["O", 0.8124, 0.3545, 0.8565], ["O", 0.1778, 0.8472, 0.6087], ["N", 0.617, 0.5741, 0.7657], ["Sr", 0.3599, 0.2471, 0.8792], ["Sr", 0.0407, 0.6645, 0.6417], ["O", 0.7581, 0.2099, 0.7916], ["O", 0.8505, 0.6793, 0.6097], ["O", 0.3413, 0.6951, 0.9661], ["Sr", 0.0201, 0.3133, 0.8745], ["N", 0.7844, 0.4734, 0.7383], ["O", 0.1717, 0.0308, 0.9105], ["O", 0.3729, 0.9147, 0.7582], ["Sr", 0.7006, 0.9723, 0.8193], ["O", 0.1783, 0.3385, 0.9656], ["O", 0.6717, 0.931, 0.7479], ["Hf", 0.0123, 0.9625, 0.8759], ["O", 0.9262, 0.7499, 0.8699], ["O", 0.4892, 0.2653, 0.8128], ["N", 0.0834, 0.4217, 0.6895], ["O", 0.6699, 0.3491, 0.6093], ["Sr", 0.6124, 0.1473, 0.745], ["Hf", 0.0114, 0.22, 0.7106], ["Sr", 0.9836, 0.3366, 0.6374], ["O", 0.3255, 0.1685, 0.9648], ["O", 0.4943, 0.5009, 0.9673], ["Sr", 0.6796, 0.5318, 0.6418], ["O", 0.008, 0.863, 0.66], ["Hf", 0.4908, 0.8128, 0.6306], ["Sr", 0.9891, 0.7878, 0.9326], ["O", 0.9261, 0.8081, 0.747], ["O", 0.6668, 0.8598, 0.9654], ["N", 0.8399, 0.2152, 0.9123], ["O", 0.999, 0.5047, 0.6072], ["Sr", 0.9839, 0.3843, 0.7715], ["O", 0.0311, 0.6824, 0.7035], ["Hf", 0.1637, 0.1663, 0.941], ["Sr", 0.723, 0.5115, 0.8744], ["Hf", 0.8321, 0.6106, 0.7704], ["O", 0.4887, 0.9759, 0.6087], ["O", 0.8036, 0.6562, 0.9664], ["Sr", 0.6434, 0.7688, 0.8821], ["O", 0.7411, 0.6779, 0.6986], ["O", 0.539, 0.2053, 0.9009], ["O", 0.1597, 0.5365, 0.8468], ["Hf", 0.9727, 0.8344, 0.7005], ["O", 0.0569, 0.6846, 0.7786], ["N", 0.1748, 0.9987, 0.7187], ["N", 0.9869, 0.019, 0.9617], ["N", 0.1681, 0.3416, 0.6099], ["Hf", 0.6944, 0.2939, 0.8212], ["O", 0.0002, 0.4931, 0.9659], ["O", 0.0207, 0.1799, 0.7539], ["O", 0.4953, 0.5, 0.6085], ["O", 0.8058, 0.4187, 0.669], ["Hf", 0.3024, 0.1665, 0.6923], ["O", 0.8187, 0.1474, 0.61], ["Hf", 0.6483, 0.4949, 0.9433], ["Sr", 0.446, 0.7178, 0.7637], ["O", 0.0296, 0.0048, 0.6074], ["Hf", 0.5378, 0.4757, 0.8059], ["Hf", 0.8382, 0.3504, 0.9421], ["O", 0.1692, 0.1656, 0.6592], ["Sr", 0.0164, 0.6475, 0.8336], ["N", 0.3195, 0.4466, 0.7964], ["Hf", 0.6597, 0.1311, 0.8858], ["Hf", 0.7799, 0.0084, 0.9342], ["Sr", 0.2873, 0.2548, 0.7578], ["Hf", 0.1749, 0.881, 0.7543], ["O", 0.4466, 0.5856, 0.7204], ["O", 0.8699, 0.9416, 0.7938], ["O", 0.864, 0.2705, 0.7259], ["Sr", 0.343, 0.5392, 0.9335], ["O", 0.4195, 0.4112, 0.6692], ["O", 0.8176, 0.1698, 0.9669], ["N", 0.3407, 0.1753, 0.6099], ["O", 0.2013, 0.3041, 0.9076], ["O", 0.4316, 0.7837, 0.8137], ["Sr", 0.8571, 0.9744, 0.6393], ["Hf", 0.1901, 0.0092, 0.6329], ["Hf", 0.3112, 0.499, 0.6884], ["O", 0.225, 0.2971, 0.7123], ["O", 0.8981, 0.0008, 0.7042], ["Hf", 0.6097, 0.5089, 0.7249], ["O", 0.1984, 0.0211, 0.7826], ["N", 0.5949, 0.9461, 0.9084], ["Sr", 0.4052, 0.0066, 0.9384], ["O", 0.5843, 0.0949, 0.8437], ["N", 0.7666, 0.5107, 0.8101], ["O", 0.1913, 0.0371, 0.8497], ["O", 0.8199, 0.5073, 0.9204], ["Hf", 0.9131, 0.4644, 0.7035], ["Sr", 0.0903, 0.1225, 0.8145], ["Hf", 0.3449, 0.5837, 0.8283], ["O", 0.1794, 0.8492, 0.9648], ["O", 0.8577, 0.9071, 0.91], ["N", 0.9153, 0.0555, 0.8553], ["Hf", 0.8679, 0.9621, 0.7546]]}, "structure_after_r2scan": {"lattice_angstrom": [[9.228, 5.328, 0.0], [-9.228, 5.328, 0.0], [0.0, 0.0, 47.769]], "sites_fractional": [["Si", 0.9975, 0.5006, 0.5752], ["Si", 0.1683, 0.8324, 0.573], ["Si", 0.0095, 0.0023, 0.5727], ["Si", 0.168, 0.3346, 0.5747], ["Si", 0.329, 0.6631, 0.5732], ["Si", 0.3375, 0.1685, 0.573], ["Si", 0.5026, 0.5002, 0.5731], ["Si", 0.6644, 0.827, 0.5719], ["Si", 0.4984, 0.9952, 0.5735], ["Si", 0.6686, 0.3348, 0.5747], ["Si", 0.836, 0.6724, 0.5746], ["Si", 0.8291, 0.1589, 0.5753], ["C", 0.1649, 0.6648, 0.5606], ["C", 0.3348, 0.9992, 0.5605], ["C", 0.1704, 0.1697, 0.5599], ["C", 0.3347, 0.5005, 0.5606], ["C", 0.4987, 0.8304, 0.5601], ["C", 0.5029, 0.3343, 0.5602], ["C", 0.6674, 0.6648, 0.5599], ["C", 0.8352, 0.9961, 0.5614], ["C", 0.6655, 0.1643, 0.5616], ["C", 0.8338, 0.5026, 0.5614], ["C", 0.0034, 0.8338, 0.5601], ["C", 0.997, 0.331, 0.5622], ["Si", 0.1658, 0.6659, 0.5211], ["Si", 0.3337, 0.0, 0.521], ["Si", 0.1675, 0.1676, 0.5209], ["Si", 0.3335, 0.5, 0.5212], ["Si", 0.4995, 0.8326, 0.5207], ["Si", 0.5006, 0.3336, 0.521], ["Si", 0.6667, 0.6658, 0.5207], ["Si", 0.834, 0.9995, 0.5213], ["Si", 0.6665, 0.1665, 0.5216], ["Si", 0.8334, 0.5006, 0.5217], ["Si", 0.0005, 0.833, 0.5209], ["Si", 0.9991, 0.3328, 0.522], ["C", 0.1667, 0.5, 0.5079], ["C", 0.3333, 0.8333, 0.5079], ["C", 0.1667, 1.0, 0.5079], ["C", 0.3333, 0.3333, 0.5079], ["C", 0.5, 0.6667, 0.5079], ["C", 0.5, 0.1667, 0.5079], ["C", 0.6667, 0.5, 0.5079], ["C", 0.8333, 0.8333, 0.5079], ["C", 0.6667, 1.0, 0.5079], ["C", 0.8333, 0.3333, 0.5079], ["C", 0.0, 0.6667, 0.5079], ["C", 0.0, 0.1667, 0.5079], ["Si", 0.1667, 0.5, 0.4683], ["Si", 0.3333, 0.8333, 0.4683], ["Si", 0.1667, 1.0, 0.4683], ["Si", 0.3333, 0.3333, 0.4683], ["Si", 0.5, 0.6667, 0.4683], ["Si", 0.5, 0.1667, 0.4683], ["Si", 0.6667, 0.5, 0.4683], ["Si", 0.8333, 0.8333, 0.4683], ["Si", 0.6667, 1.0, 0.4683], ["Si", 0.8333, 0.3333, 0.4683], ["Si", 0.0, 0.6667, 0.4683], ["Si", 0.0, 0.1667, 0.4683], ["C", 0.1667, 0.6667, 0.4551], ["C", 0.3333, 0.0, 0.4551], ["C", 0.1667, 0.1667, 0.4551], ["C", 0.3333, 0.5, 0.4551], ["C", 0.5, 0.8333, 0.4551], ["C", 0.5, 0.3333, 0.4551], ["C", 0.6667, 0.6667, 0.4551], ["C", 0.8333, 0.0, 0.4551], ["C", 0.6667, 0.1667, 0.4551], ["C", 0.8333, 0.5, 0.4551], ["C", 0.0, 0.8333, 0.4551], ["C", 0.0, 0.3333, 0.4551], ["Si", 0.1667, 0.6667, 0.4155], ["Si", 0.3333, 0.0, 0.4155], ["Si", 0.1667, 0.1667, 0.4155], ["Si", 0.3333, 0.5, 0.4155], ["Si", 0.5, 0.8333, 0.4155], ["Si", 0.5, 0.3333, 0.4155], ["Si", 0.6667, 0.6667, 0.4155], ["Si", 0.8333, 0.0, 0.4155], ["Si", 0.6667, 0.1667, 0.4155], ["Si", 0.8333, 0.5, 0.4155], ["Si", 0.0, 0.8333, 0.4155], ["Si", 0.0, 0.3333, 0.4155], ["C", 1.0, 0.5, 0.4025], ["C", 0.1667, 0.8333, 0.4025], ["C", 0.0, 0.0, 0.4025], ["C", 0.1667, 0.3333, 0.4025], ["C", 0.3333, 0.6667, 0.4025], ["C", 0.3333, 0.1667, 0.4025], ["C", 0.5, 0.5, 0.4025], ["C", 0.6667, 0.8333, 0.4025], ["C", 0.5, 1.0, 0.4025], ["C", 0.6667, 0.3333, 0.4025], ["C", 0.8333, 0.6667, 0.4025], ["C", 0.8333, 0.1667, 0.4025], ["Si", 1.0, 0.5, 0.3628], ["Si", 0.1667, 0.8333, 0.3628], ["Si", 0.0, 0.0, 0.3628], ["Si", 0.1667, 0.3333, 0.3628], ["Si", 0.3333, 0.6667, 0.3628], ["Si", 0.3333, 0.1667, 0.3628], ["Si", 0.5, 0.5, 0.3628], ["Si", 0.6667, 0.8333, 0.3628], ["Si", 0.5, 1.0, 0.3628], ["Si", 0.6667, 0.3333, 0.3628], ["Si", 0.8333, 0.6667, 0.3628], ["Si", 0.8333, 0.1667, 0.3628], ["C", 0.1667, 0.6667, 0.3496], ["C", 0.3333, 0.0, 0.3496], ["C", 0.1667, 0.1667, 0.3496], ["C", 0.3333, 0.5, 0.3496], ["C", 0.5, 0.8333, 0.3496], ["C", 0.5, 0.3333, 0.3496], ["C", 0.6667, 0.6667, 0.3496], ["C", 0.8333, 0.0, 0.3496], ["C", 0.6667, 0.1667, 0.3496], ["C", 0.8333, 0.5, 0.3496], ["C", 0.0, 0.8333, 0.3496], ["C", 0.0, 0.3333, 0.3496], ["H", 0.1667, 0.6667, 0.3272], ["H", 0.3333, 0.0, 0.3272], ["H", 0.1667, 0.1667, 0.3272], ["H", 0.3333, 0.5, 0.3272], ["H", 0.5, 0.8333, 0.3272], ["H", 0.5, 0.3333, 0.3272], ["H", 0.6667, 0.6667, 0.3272], ["H", 0.8333, 0.0, 0.3272], ["H", 0.6667, 0.1667, 0.3272], ["H", 0.8333, 0.5, 0.3272], ["H", 0.0, 0.8333, 0.3272], ["H", 0.0, 0.3333, 0.3272], ["Si", 0.0004, 0.4995, 0.9997], ["Si", 0.1651, 0.8318, 0.9983], ["Si", 0.9949, 0.0017, 0.9969], ["Si", 0.1676, 0.3342, 0.9994], ["Si", 0.3309, 0.671, 0.9985], ["Si", 0.3321, 0.1695, 0.9995], ["Si", 0.4967, 0.5011, 0.001], ["Si", 0.6667, 0.8365, 0.9991], ["Si", 0.5002, 0.9997, 0.0089], ["Si", 0.662, 0.33, 0.9992], ["Si", 0.8277, 0.6646, 0.0004], ["Si", 0.8324, 0.1641, 0.0011], ["C", 0.1644, 0.6673, 0.0128], ["C", 0.3323, 0.0013, 0.0126], ["C", 0.1648, 0.1655, 0.0125], ["C", 0.3313, 0.5029, 0.0128], ["C", 0.4995, 0.8328, 0.0137], ["C", 0.4982, 0.3333, 0.0131], ["C", 0.6638, 0.6686, 0.0132], ["C", 0.8319, 0.9995, 0.0134], ["C", 0.6669, 0.1678, 0.014], ["C", 0.8311, 0.4981, 0.0127], ["C", 0.9979, 0.834, 0.0113], ["C", 0.9996, 0.3324, 0.0129], ["Si", 0.1655, 0.666, 0.0522], ["Si", 0.3323, 0.0001, 0.0534], ["Si", 0.166, 0.1665, 0.0521], ["Si", 0.3323, 0.5003, 0.0523], ["Si", 0.5001, 0.8322, 0.0535], ["Si", 0.4996, 0.3336, 0.0526], ["Si", 0.6665, 0.6675, 0.0526], ["Si", 0.834, 0.9996, 0.0525], ["Si", 0.6675, 0.1677, 0.0539], ["Si", 0.8329, 0.4999, 0.0523], ["Si", 0.9993, 0.8332, 0.0517], ["Si", 0.0007, 0.3331, 0.0524], ["C", 0.1667, 0.5, 0.0658], ["C", 0.3333, 0.8333, 0.0658], ["C", 0.1667, 1.0, 0.0658], ["C", 0.3333, 0.3333, 0.0658], ["C", 0.5, 0.6667, 0.0658], ["C", 0.5, 0.1667, 0.0658], ["C", 0.6667, 0.5, 0.0658], ["C", 0.8333, 0.8333, 0.0658], ["C", 0.6667, 1.0, 0.0658], ["C", 0.8333, 0.3333, 0.0658], ["C", 0.0, 0.6667, 0.0658], ["C", 0.0, 0.1667, 0.0658], ["Si", 0.1667, 0.5, 0.1054], ["Si", 0.3333, 0.8333, 0.1054], ["Si", 0.1667, 1.0, 0.1054], ["Si", 0.3333, 0.3333, 0.1054], ["Si", 0.5, 0.6667, 0.1054], ["Si", 0.5, 0.1667, 0.1054], ["Si", 0.6667, 0.5, 0.1054], ["Si", 0.8333, 0.8333, 0.1054], ["Si", 0.6667, 1.0, 0.1054], ["Si", 0.8333, 0.3333, 0.1054], ["Si", 0.0, 0.6667, 0.1054], ["Si", 0.0, 0.1667, 0.1054], ["C", 0.1667, 0.6667, 0.1186], ["C", 0.3333, 0.0, 0.1186], ["C", 0.1667, 0.1667, 0.1186], ["C", 0.3333, 0.5, 0.1186], ["C", 0.5, 0.8333, 0.1186], ["C", 0.5, 0.3333, 0.1186], ["C", 0.6667, 0.6667, 0.1186], ["C", 0.8333, 0.0, 0.1186], ["C", 0.6667, 0.1667, 0.1186], ["C", 0.8333, 0.5, 0.1186], ["C", 0.0, 0.8333, 0.1186], ["C", 0.0, 0.3333, 0.1186], ["Si", 0.1667, 0.6667, 0.1581], ["Si", 0.3333, 0.0, 0.1581], ["Si", 0.1667, 0.1667, 0.1581], ["Si", 0.3333, 0.5, 0.1581], ["Si", 0.5, 0.8333, 0.1581], ["Si", 0.5, 0.3333, 0.1581], ["Si", 0.6667, 0.6667, 0.1581], ["Si", 0.8333, 0.0, 0.1581], ["Si", 0.6667, 0.1667, 0.1581], ["Si", 0.8333, 0.5, 0.1581], ["Si", 0.0, 0.8333, 0.1581], ["Si", 0.0, 0.3333, 0.1581], ["C", 1.0, 0.5, 0.1712], ["C", 0.1667, 0.8333, 0.1712], ["C", 0.0, 0.0, 0.1712], ["C", 0.1667, 0.3333, 0.1712], ["C", 0.3333, 0.6667, 0.1712], ["C", 0.3333, 0.1667, 0.1712], ["C", 0.5, 0.5, 0.1712], ["C", 0.6667, 0.8333, 0.1712], ["C", 0.5, 1.0, 0.1712], ["C", 0.6667, 0.3333, 0.1712], ["C", 0.8333, 0.6667, 0.1712], ["C", 0.8333, 0.1667, 0.1712], ["Si", 1.0, 0.5, 0.2108], ["Si", 0.1667, 0.8333, 0.2108], ["Si", 0.0, 0.0, 0.2108], ["Si", 0.1667, 0.3333, 0.2108], ["Si", 0.3333, 0.6667, 0.2108], ["Si", 0.3333, 0.1667, 0.2108], ["Si", 0.5, 0.5, 0.2108], ["Si", 0.6667, 0.8333, 0.2108], ["Si", 0.5, 1.0, 0.2108], ["Si", 0.6667, 0.3333, 0.2108], ["Si", 0.8333, 0.6667, 0.2108], ["Si", 0.8333, 0.1667, 0.2108], ["C", 0.1667, 0.6667, 0.224], ["C", 0.3333, 0.0, 0.224], ["C", 0.1667, 0.1667, 0.224], ["C", 0.3333, 0.5, 0.224], ["C", 0.5, 0.8333, 0.224], ["C", 0.5, 0.3333, 0.224], ["C", 0.6667, 0.6667, 0.224], ["C", 0.8333, 0.0, 0.224], ["C", 0.6667, 0.1667, 0.224], ["C", 0.8333, 0.5, 0.224], ["C", 0.0, 0.8333, 0.224], ["C", 0.0, 0.3333, 0.224], ["H", 0.1667, 0.6667, 0.2464], ["H", 0.3333, 0.0, 0.2464], ["H", 0.1667, 0.1667, 0.2464], ["H", 0.3333, 0.5, 0.2464], ["H", 0.5, 0.8333, 0.2464], ["H", 0.5, 0.3333, 0.2464], ["H", 0.6667, 0.6667, 0.2464], ["H", 0.8333, 0.0, 0.2464], ["H", 0.6667, 0.1667, 0.2464], ["H", 0.8333, 0.5, 0.2464], ["H", 0.0, 0.8333, 0.2464], ["H", 0.0, 0.3333, 0.2464], ["O", 0.3237, 0.6693, 0.6079], ["Sr", 0.3725, 0.9755, 0.8202], ["O", 0.646, 0.808, 0.6069], ["Sr", 0.6103, 0.1568, 0.6417], ["O", 0.3574, 0.0399, 0.6623], ["Hf", 0.3377, 0.3347, 0.6286], ["N", 0.5402, 0.5546, 0.8418], ["O", 0.4921, 0.269, 0.7191], ["N", 0.6551, 0.3138, 0.9631], ["O", 0.5655, 0.5169, 0.9087], ["O", 0.6444, 0.948, 0.6581], ["O", 0.3961, 0.6689, 0.6648], ["Sr", 0.6353, 0.8178, 0.6983], ["O", 0.8363, 0.3527, 0.8553], ["O", 0.1778, 0.8413, 0.6079], ["N", 0.6335, 0.5534, 0.7642], ["Sr", 0.367, 0.2402, 0.8804], ["Sr", 0.14, 0.6707, 0.6443], ["O", 0.7807, 0.1966, 0.7913], ["O", 0.8367, 0.6971, 0.6081], ["O", 0.3427, 0.6937, 0.9655], ["Sr", 0.0311, 0.2999, 0.8747], ["N", 0.7999, 0.4536, 0.7365], ["O", 0.1804, 0.0238, 0.911], ["O", 0.3911, 0.8886, 0.7521], ["Sr", 0.723, 0.9538, 0.8184], ["O", 0.1797, 0.3328, 0.9652], ["O", 0.6922, 0.9132, 0.7475], ["Hf", 0.0253, 0.9485, 0.8757], ["O", 0.9375, 0.7361, 0.8693], ["O", 0.5096, 0.2507, 0.8135], ["N", 0.0978, 0.4009, 0.6874], ["O", 0.6716, 0.3379, 0.6086], ["Sr", 0.6338, 0.1294, 0.7445], ["Hf", 0.0328, 0.1997, 0.7084], ["Sr", 0.9813, 0.3176, 0.6359], ["O", 0.3284, 0.164, 0.9648], ["O", 0.4992, 0.4966, 0.9668], ["Sr", 0.7148, 0.5232, 0.6404], ["O", 0.024, 0.8417, 0.6586], ["Hf", 0.4978, 0.8108, 0.6299], ["Sr", 0.993, 0.778, 0.9331], ["O", 0.9437, 0.7875, 0.7456], ["O", 0.6663, 0.8508, 0.9653], ["N", 0.8453, 0.2024, 0.9122], ["O", 0.9989, 0.5091, 0.6095], ["Sr", 0.007, 0.3649, 0.77], ["O", 0.0464, 0.658, 0.6996], ["Hf", 0.1676, 0.1602, 0.9414], ["Sr", 0.7321, 0.4969, 0.8741], ["Hf", 0.8511, 0.5916, 0.7688], ["O", 0.4906, 0.9703, 0.6084], ["O", 0.8055, 0.6507, 0.9661], ["Sr", 0.6497, 0.7522, 0.8827], ["O", 0.7562, 0.6598, 0.6965], ["O", 0.5443, 0.1902, 0.8999], ["O", 0.1815, 0.5209, 0.847], ["Hf", 0.9881, 0.8108, 0.6989], ["O", 0.0747, 0.6611, 0.7761], ["N", 0.1892, 0.9775, 0.7174], ["N", 0.9855, 0.0126, 0.961], ["N", 0.1817, 0.3424, 0.6102], ["Hf", 0.7144, 0.2785, 0.8209], ["O", 0.9991, 0.4875, 0.9654], ["O", 0.0421, 0.1601, 0.7523], ["O", 0.5051, 0.4958, 0.608], ["O", 0.8077, 0.3796, 0.6693], ["Hf", 0.3161, 0.1463, 0.6917], ["O", 0.8138, 0.1338, 0.6093], ["Hf", 0.6524, 0.4867, 0.9434], ["Sr", 0.4642, 0.7001, 0.7627], ["O", 0.0373, 0.0084, 0.6069], ["Hf", 0.5607, 0.4614, 0.8053], ["Hf", 0.8396, 0.3387, 0.9421], ["O", 0.1811, 0.1559, 0.6606], ["Sr", 0.0261, 0.6212, 0.8343], ["N", 0.3389, 0.4316, 0.7955], ["Hf", 0.665, 0.1132, 0.8862], ["Hf", 0.7874, 0.9972, 0.935], ["Sr", 0.3096, 0.2403, 0.7571], ["Hf", 0.1964, 0.8623, 0.7529], ["O", 0.4655, 0.5748, 0.719], ["O", 0.8927, 0.9238, 0.7924], ["O", 0.8847, 0.2496, 0.7247], ["Sr", 0.3482, 0.5347, 0.934], ["O", 0.4398, 0.4065, 0.6684], ["O", 0.8158, 0.1613, 0.9669], ["N", 0.3437, 0.1716, 0.6092], ["O", 0.21, 0.2973, 0.9081], ["O", 0.4486, 0.7685, 0.8123], ["Sr", 0.85, 0.9209, 0.6367], ["Hf", 0.1926, 0.002, 0.6319], ["Hf", 0.3272, 0.4859, 0.6876], ["O", 0.2457, 0.2854, 0.7121], ["O", 0.9127, 0.9782, 0.7037], ["Hf", 0.6272, 0.491, 0.7232], ["O", 0.2318, 0.0053, 0.7817], ["N", 0.5993, 0.9295, 0.908], ["Sr", 0.4057, 0.9988, 0.9386], ["O", 0.6095, 0.0795, 0.8435], ["N", 0.7828, 0.4933, 0.8086], ["O", 0.2078, 0.02, 0.8505], ["O", 0.8233, 0.4969, 0.9204], ["Hf", 0.9264, 0.4393, 0.702], ["Sr", 0.1114, 0.103, 0.8134], ["Hf", 0.3641, 0.5688, 0.8273], ["O", 0.1821, 0.8468, 0.9649], ["O", 0.8656, 0.8979, 0.9093], ["N", 0.9406, 0.0473, 0.8534], ["Hf", 0.8887, 0.9446, 0.753]]}, "definitions": "The barrier for holes is the channel's valence edge less the insulator's, and that for electrons is the insulator's conduction edge less the channel's. By our own rule, the glass's valence edge passes over one filled level for every 20 anions, which in oxides usually puts it 0.2 to 0.7 eV under the highest, and with nitrogen can put it further. Its conduction edge passes over up to as many empty levels that are spread over fewer than ten atoms.", "run_times": ["r²SCAN and HSE06 on the channel's crystal (8 atoms): 8 s on 16 vCPUs (Intel Xeon).", "melt, quench and vibrations of the glass with PET-MAD, 6 runs (104 atoms): 900 to 2,982 s each on 4 vCPUs (AMD EPYC, Intel Xeon).", "r²SCAN relaxation of the glass in the DFT code, 6 runs (104 atoms): 321 to 3,082 s each on 16 vCPUs (AMD EPYC, Intel Xeon).", "levels of the glass in the DFT code, once with HSE06 and twice with dielectric-dependent PBE0, 6 runs (104 atoms): 497 to 1,099 s each on 16 vCPUs (AMD EPYC, Intel Xeon).", "melt and quench of the insulator on the channel with PET-MAD, 10 runs (278 atoms): 1,179 to 1,968 s each on 16 vCPUs (AMD EPYC).", "r²SCAN relaxation of the stack in the DFT code, 10 runs (374 atoms): 199 to 702 s each on 16 vCPUs (AMD EPYC, Intel Xeon)."]}